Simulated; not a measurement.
{"formula": "Ba3SrZn2", "space_group": "P4/mmm", "property": "electric field gradients and quadrupole couplings", "method": {"name": "r²SCAN", "program": "dft", "known_error": "These runs use the DFT code's usual PAW data, as the ground state did."}, "notes": ["The gradients are for atoms at rest. Vzz is the tensor's principal value of largest size. A coupling is the size of eQVzz/h, for the isotope's tabulated quadrupole moment Q (Stone, IAEA, INDC(NDS)-0833, 2021). A site's number counts its element's sites in the structure's order.", "The gradients are those of the magnetic state, whose order, uneven filling of the orbitals or slight distortion can give a site a gradient or an asymmetry that the structure's symmetry forbids. Where it makes a site's atoms differ, the largest is given. An NQR line leaves out the hyperfine field of that order, which would split it."], "caution": "Some of these results are doubtful; see the notes after them.", "values": {"sites": {"Ba1": {"Vzz_1e21_V_per_m2": 2.57, "asymmetry": 0.0, "isotope": "137Ba", "quadrupole_coupling_size_MHz": 14.6, "highest_NQR_line_MHz": 7.32}, "Ba2": {"Vzz_1e21_V_per_m2": -0.02}, "Sr": {"Vzz_1e21_V_per_m2": -1.87, "asymmetry": 0.0, "isotope": "87Sr", "quadrupole_coupling_size_MHz": 13.8, "highest_NQR_line_MHz": 2.3}, "Zn": {"Vzz_1e21_V_per_m2": 0.81, "asymmetry": 0.0, "Vzz_axis": "along c", "isotope": "67Zn", "quadrupole_coupling_size_MHz": 2.4, "highest_NQR_line_MHz": 0.72}}}, "structure": {"cell": {"a": 4.144, "c": 14.92}, "sites": [["Ba", "1a", 0, 0, 0], ["Ba", "2g", 0, 0, 0.265], ["Sr", "1d", 0.5, 0.5, 0.5], ["Zn", "2h", 0.5, 0.5, 0.1395]], "relaxed_in": "r²SCAN", "starting_structure": "a calculated one from the Alexandria database"}, "ground_state": {"method": "r²SCAN", "program": "dft", "energy_above_hull_meV_per_atom": null, "magnetic_order": "ferromagnetic", "kind_of_order_is_decided_in_this_method": false}, "notes_on_the_results": {"notes": ["At Ba1, Ba2 and Sr, a coarser mesh of k-points may change the gradient by up to a quarter, or by 0.04 × 10²¹ V/m² where it is small.", "At Ba2 the asymmetry comes out as 0.00, and 137Ba's coupling and highest NQR line as 0.125 and 0.063 MHz. Only Vzz is given as a value, and it shows only that the gradient is near zero, since in a metal so small a one may be mostly the k-mesh's noise.", "The remaining notes are on the crystal's structure and ground state.", "The magnetic order is undecided, since no order with opposed spins was tried. DFT often gives a metal weak moments that the real one lacks, so this one's may not be real.", "We don't give the energy above the hull, which is in doubt."]}, "run_times": {"this_property": ["r²SCAN single point with electric field gradients (6 atoms, 1,536 k-points, spin-polarised): 3.1 min on 4 vCPUs (Intel Xeon).", "r²SCAN single point with electric field gradients on a coarser k-mesh as a check (6 atoms, 726 k-points, spin-polarised): 3.0 min on 4 vCPUs (Intel Xeon).", "Together these used 24 vCPU-minutes."]}}